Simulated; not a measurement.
{"property": "adsorption energy", "adsorbate": "SiCl4", "adsorbate_name": "silicon tetrachloride", "adsorbate_formula": "Cl4Si", "surface": "bare Cu(111)", "series": ["Adsorption of the chlorosilanes on bare Cu(111), changing the number of Cl", "Adsorption of the methylchlorosilanes on bare Cu(111), changing the number of Cl", "Adsorption of SiClx on bare Cu(111), changing the number of Cl", "Adsorption of the compounds SiX4 on bare Cu(111), changing the ligands", "Adsorption of the compounds MCl4 on bare Cu(111), changing the central atom M", "Adsorption of SiCl4 on the close-packed faces of bare metals, changing the metal", "Adsorption of SiCl4 on bare Cu, changing the face", "Adsorption of SiCl4 on the metals, nitrides and oxides that meet in selective deposition, changing the surface"], "definition": "The energy of the slab with one adsorbate, less those of the relaxed clean slab and the free adsorbate, so that a negative one means binding. It has no zero-point, thermal or spin–orbit term.", "method": "Plane-wave PAW DFT, with a dipole correction and Gaussian smearing of 0.2 eV, extrapolated to none. r²SCAN+rVV10 relaxed the slabs at a cutoff of 570 eV with a shifted 2×2 mesh, and their energies are single points with a shifted 4×4 mesh. rev-vdW-DF2 and vdW-DF2 each relaxed the lowest structure and its references again, with no search of its own (so a looser form may be lower in it) and with the slab scaled to its own lattice, at 510 eV (570 for vdW-DF2). The free adsorbate is in a box, at Γ with 0.01 eV of smearing. The DFT code's cutoffs are the middle of a smooth edge, and its single points have its search for lower electronic states. The slab's runs have no spin.", "slab": "The slab was cut from the bulk crystal, with 4 atomic layers. The lowest 2 are held at the bulk's places. Its cell has 64 Cu, and one adsorbate on one side, which is 1.14 per nm².", "search": "The learned potential PET-MAD with D3 and another learned potential proposed poses from 208 starts and 64 further moves. DFT took a few steps in 12 trials, and went on to relax 5. The search was for the whole molecule, and didn't look for its reactions, whose products may lie much lower. Starts were put in contact, so a barrier may lie between the gas and a structure here.", "known_errors": "Against 16 measured energies of NH₃ and small organic molecules on Cu, Ag, Au and Pt, r²SCAN+rVV10 failed our check. It missed them by 0.22 eV on average (31% of their mean), always binding too strongly, and changes between like cases by 0.22 eV (42%). The other methods' errors in the energies were 11% in rev-vdW-DF2, 34% in vdW-DF2 and 55% in RPBE (4 cases). None of those adsorbates had Cl or Si. Against the RPA on its own structures, on Cu, Ru, Mo and TiN, r²SCAN+rVV10 bound molecules more strongly by 0.42 eV on average (44%, in 38 cases), and atoms and radicals by 0.45 eV (12%, in 17). rev-vdW-DF2 did so by 21% and 13%. In 70 random cases, two searches that were at least as thorough as this one differed by over 0.05 eV in five (by up to 1.2 eV, or about 50%), and in a sixth only one of them found a minimum with the molecule whole. So a lower structure is missed in a few per cent or more. In 25 cases, 1.3 to 2 times the area moved the energy by 0.02 eV on average (1%), and 0.19 at most. On ten metallic faces two more held layers moved CO's and O's energies by 0.06 eV on average (2%), and by 0.13 at most.", "adsorption_energy_eV": {"r²SCAN+rVV10": -0.51, "rev-vdW-DF2": -0.38, "vdW-DF2": -0.36}, "agreement": "The 3 functionals agree on the sign. They span 0.15 eV, or 29% of r²SCAN+rVV10's value.", "lower_product_from_another_start": {"about": "So in r²SCAN+rVV10 the whole adsorbate is at best metastable. The barrier to this wasn't calculated and may be high, and other products may lie lower.", "binding": "It is split into Cl3Si (bonded to the surface's Cu) and Cl (bonded to the surface's Cu). Within the adsorbate 1 Si–Cl bond opened.", "energy_from_the_same_zero_eV": {"r²SCAN+rVV10": -1.48, "rev-vdW-DF2": -1.12, "vdW-DF2": -0.62}}, "log10_of_the_desorption_rate_per_s": {"about": "Only an estimate, which takes the binding energy for the barrier. Its prefactor of 1e16 per second is assumed, and could be off by two or three powers of ten. Each 0.1 eV of error in the energy is about another, and r²SCAN+rVV10 mostly binds too strongly, so the true rate is probably higher, and may lie outside the range. A reaction may come first.", "150 °C": {"r²SCAN+rVV10": 10, "range_over_the_functionals": [10, 12]}, "300 °C": {"r²SCAN+rVV10": 12, "range_over_the_functionals": [12, 13]}}, "in_r²SCAN+rVV10": {"geometry": {"about": "A bond here is a distance within 0.4 Å of the sum of two covalent radii, or 0.3 Å with H.", "binding": "No atom of it is within bonding distance of the surface, and it has no ordinary hydrogen bond.", "pair_that_comes_nearest_to_a_bond_ang": {"adsorbate Cl to surface Cu": 3.17}, "height_of_its_lowest_Cl_over_the_outermost_Cu_ang": 3.15, "its_most_changed_bonds_free_and_adsorbed_ang": {"Si–Cl": [[2.022, 2.027], [2.022, 2.026], [2.022, 2.026], [2.022, 2.02]]}, "largest_move_in_the_slab_but_for_H_ang": {"Cu": 0.01}, "shortest_distance_to_its_periodic_images_ang": 6.76}, "parts_of_the_energy_eV": {"straining_the_slab": 0.0, "straining_the_adsorbate": 0.0, "joining_the_two_in_those_shapes": -0.51}, "rVV10's_term_within_the_whole_eV": -0.39, "bader_charges_e": {"net_on_the_adsorbate's_atoms": -0.04}, "dipole_of_the_free_adsorbate_debye": 0.0, "work_function_clean_and_covered_eV": [4.93, 4.43], "d_band_centre_of_the_clean_site_from_the_fermi_level_eV": {"Cu": -2.6}, "vibrations": {"about": "Harmonic and unscaled. The slab is fixed. Modes against the surface are rough, and those under 100 cm⁻¹ aren't listed.", "free_per_cm": [614, 611, 611, 416, 218, 218, 218, 145, 145], "adsorbed_per_cm": [616, 589, 589, 410, 215, 215, 210, 144, 144], "change_of_zero_point_energy_on_adsorption_eV": 0.01}, "structure": {"about": "In Å, from the slab's nearest atom, with z along the outward normal.", "cell_ang": [[10.07, 0.0, 0.0], [-5.035, 8.721, 0.0], [0.0, 0.0, 27.0]], "adsorbate": ["Si 0.00 1.47 3.82", "Cl 0.00 1.47 5.84", "Cl 0.00 -0.44 3.14", "Cl -1.65 2.42 3.14", "Cl 1.66 2.42 3.14"], "nearest_atoms_of_the_slab": ["Cu 0.00 0.00 0.00", "Cu -1.26 2.19 0.00", "Cu 1.26 2.19 0.00", "Cu 2.52 4.37 -0.01", "Cu -2.52 4.37 -0.01", "Cu 3.78 2.18 -0.01", "Cu 1.26 -2.18 -0.01", "Cu -3.78 2.18 -0.01", "Cu -1.26 -2.18 -0.01", "Cu 0.00 4.37 -0.01"]}}, "as_the_other_functionals_relaxed_it": {"rev-vdW-DF2": {"lattice_longer_by_percent": 1.3, "distance_from_its_Cl_to_Cu_ang": 3.33}, "vdW-DF2": {"lattice_longer_by_percent": 5.4, "distance_from_its_Cl_to_Cu_ang": 3.61}}, "orbital_levels_from_the_vacuum_eV": {"about": "An empty level within 1.2 eV of the vacuum is left out.", "r²SCAN+rVV10": {"free_adsorbate": {"highest_filled": -8.47, "lowest_empty": -1.39}}}, "runs_below": "They are those on the slab with its adsorbate, and any that ran out of memory. The references' had like inputs, and are left out with their warnings. The first steps were stopped after six on purpose, which the DFT code can call a failure.", "run_times": ["relaxations with a learned potential, and not DFT, 2 runs (69 atoms): 2 to 17 s each on one shared H100.", "anneals by molecular dynamics, and relaxations with a learned potential, and not DFT (69 atoms): 34 s on one shared H100.", "search for poses with the learned potential PET-MAD-S 1.6.0 and D3 (69 atoms): 676 s on 16 vCPUs (AMD EPYC).", "r²SCAN+rVV10 first steps from several poses in the DFT code, 4 runs (69 atoms): 232 to 509 s each on 8 vCPUs (AMD EPYC).", "r²SCAN+rVV10 relaxation, 5 runs (69 atoms): 50 to 302 s each on 8 vCPUs (AMD EPYC).", "r²SCAN+rVV10 forces at displaced structures, for vibrations, in the DFT code (69 atoms): 1,303 s on 8 vCPUs (AMD EPYC).", "r²SCAN+rVV10 single point, 2 runs (69 atoms): 168 to 217 s each on 16 vCPUs (AMD EPYC).", "rev-vdW-DF2 relaxation, 2 runs (69 atoms): 88 to 233 s each on 8 vCPUs (AMD EPYC).", "rev-vdW-DF2 single point, 2 runs (69 atoms): 42 to 50 s each on 16 vCPUs (AMD EPYC).", "vdW-DF2 relaxation, 2 runs (69 atoms): 228 to 318 s each on 8 vCPUs (AMD EPYC).", "vdW-DF2 single point, 2 runs (69 atoms): 58 to 63 s each on 16 vCPUs (AMD EPYC)."]}